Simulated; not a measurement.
{"formula": "Li2Sn2S3", "space_group": "C2/m", "property": "band gap", "method": {"name": "HSE06, without phonons or spin–orbit coupling, but for the values that name the coupling", "program": "dft", "known_error": "In our tests on 27 semiconductors to which it gave under 1 eV, HSE06 missed the measured gap by 0.2 eV on average."}, "notes": ["The change that spin–orbit coupling makes to the gap is from HSE06 made self-consistent with it.", "Coordinates of k are in the reciprocal axes of the conventional cell."], "structure": {"cell": {"a": 13.277, "b": 4.094, "c": 6.424, "beta": 118.44}, "sites": [["Li", "4i", 0.1882, 0, 0.0487], ["Sn", "4i", 0.4063, 0, 0.6453], ["S", "2a", 0, 0, 0], ["S", "4i", 0.2294, 0, 0.7145]], "relaxed_in": "r²SCAN", "starting_structure": "a calculated one from the Alexandria database"}, "values": {"band_gap_eV": 0.87, "gap_type": "indirect", "valence_top_at": "Γ", "conduction_bottom_at": "zone-boundary point k = (1, 0, 0)", "least_direct_gap_eV": 1.22, "least_direct_gap_at": "zone-boundary point k = (1, 0, 0)", "band_gap_with_spin_orbit_eV": 0.85, "least_direct_gap_with_spin_orbit_eV": 1.19}, "ground_state": {"method": "r²SCAN", "program": "dft", "energy_above_hull_meV_per_atom": 39, "band_gap_eV": 0.58, "band_gap_with_spin_orbit_eV": 0.55, "magnetic_order": "none"}, "run_times": {"this_property": ["HSE06 single point with band energies (7 atoms, 135 k-points, bands at 1 k-point): 6 s on 16 vCPUs (AMD EPYC).", "HSE06 single point (7 atoms, 36 k-points): 6 s on 16 vCPUs (Intel Xeon).", "HSE06+SOC single point (7 atoms, 36 k-points): 20 s on 16 vCPUs (Intel Xeon).", "Together these used 8.5 vCPU-minutes."]}}